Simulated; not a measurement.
{"formula": "C8H6CdClN3O3S", "space_group": "P2_1", "property": "piezoelectric response", "method": {"name": "r²SCAN+rVV10, from the Berry phases and stresses of strained cells, the Born charges and the vibrations at Γ, at 0 K, with the response to a field in r²SCAN", "program": "dft", "known_error": "In our tests of r²SCAN on three crystals like wurtzite, d₃₃ was 2 to 20% from the measured one, and a soft crystal's coefficients, or those whose electrons' and atoms' parts largely cancel, can be much further off."}, "notes": ["The H nuclei's zero-point motion is left out, and can change the response greatly where a hydrogen bond is short or a group of atoms turns easily.", "The coefficients are the independent ones of one domain, in Voigt's notation, with x along a and y in the plane of a and b. e is for a held strain, and d for a free crystal. Both change sign in the inverted crystal.", "The remaining notes are on the crystal's structure and ground state.", "The gap in r²SCAN+rVV10 is typically 20 to 30% too narrow, by our tests."], "caution": "Some of these results are doubtful; see the notes after them.", "values": {"largest_longitudinal_e_C_per_m2": 0.08, "largest_longitudinal_d_pC_per_N": null, "largest_shear_d_pC_per_N": null, "size_of_hydrostatic_d_pC_per_N": 3.4, "largest_longitudinal_g_mV_m_per_N": null, "largest_thickness_coupling_k2_percent": 0.3, "largest_shear_thickness_coupling_k2_percent": 0.6, "largest_clamped_film_e31f_C_per_m2": 0.08, "largest_harvesting_figure_GPa": 0.14, "e_C_per_m2": {"e14": 0.04, "e16": -0.01, "e21": 0.07, "e22": 0.08, "e23": 0.09, "e25": -0.01, "e34": 0.01, "e36": 0.02}, "d_pC_per_N": null, "elastic_constants_GPa": {"C11": 36.6, "C12": 17.2, "C13": 30.4, "C22": 45.6, "C23": 17.9, "C33": 50.5, "C44": 1.5, "C55": 30.9, "C66": 8.7, "C15": 13.1, "C25": 4.1, "C35": 18.7, "C46": 0.6}}, "structure": {"cell": {"a": 6.55, "b": 7.757, "c": 10.353, "beta": 99.32}, "sites": [["Cd", "2a", 0.0141, 0.0004, 0.4935], ["C", "2a", 0.0299, 0.7918, 0.9763], ["C", "2a", 0.0219, 0.247, 0.903], ["C", "2a", 0.12, 0.2872, 0.1352], ["C", "2a", 0.2216, 0.1964, 0.8919], ["C", "2a", 0.3192, 0.2371, 0.1228], ["C", "2a", 0.3714, 0.1898, 0.0029], ["C", "2a", 0.3964, 0.6041, 0.7204], ["C", "2a", 0.4344, 0.8801, 0.7006], ["O", "2a", 0.1212, 0.6124, 0.3226], ["O", "2a", 0.1305, 0.926, 0.3008], ["O", "2a", 0.3654, 0.7471, 0.1996], ["N", "2a", 0.2447, 0.6598, 0.6324], ["N", "2a", 0.2676, 0.834, 0.6203], ["N", "2a", 0.4815, 0.2391, 0.2333], ["H", "2a", 0.0849, 0.3222, 0.2303], ["H", "2a", 0.1864, 0.8317, 0.97], ["H", "2a", 0.2605, 0.1658, 0.7968], ["H", "2a", 0.4281, 0.4719, 0.7501], ["H", "2a", 0.4983, 1.0087, 0.7141], ["H", "2a", 0.4717, 0.6528, 0.0049], ["S", "2a", 0.1647, 0.7585, 0.2416], ["Cl", "2a", 0.2594, 0.2591, 0.5162]], "relaxed_in": "r²SCAN+rVV10", "starting_structure": "a measured one from the Crystallography Open Database"}, "ground_state": {"method": "r²SCAN+rVV10", "program": "dft", "energy_above_hull_meV_per_atom": 251, "magnetic_order": "none"}, "notes_on_the_results": {"notes": ["Strain coefficients, for a free crystal, as calculated but too unsure to count: d₁₄ = 24.7, d₁₆ = −2.3, d₂₁ = 0.7, d₂₂ = 0.9, d₂₃ = 1.8, d₂₅ = −2.0, d₃₄ = 3.6 and d₃₆ = 2.6 pC/N.", "The longitudinal e is largest in size along (x, y, z) = (0.23, 0.89, 0.39), at +0.08 C/m². Of that, −0.03 comes from the electrons with the atoms held, and +0.11 from the atoms' shifts.", "A plate's most nearly longitudinal thickness vibration has a coupling k² of up to 0.3%, with the plate's normal along (x, y, z) = (0.19, 0.90, 0.40). Along it, the static permittivity with the cell held is 4.7, and the stiffness against stretching is 42 GPa. A shear thickness vibration's k² is up to 0.6%, with the normal along (x, y, z) = (0.44, 0.00, 0.90). Its motion is along (x, y, z) = (0.00, 1.00, 0.00), with an e of 0.03 C/m² in size and a stiffness at zero field of 3.3 GPa. The static permittivity along that normal is 4.8.", "In a film that its substrate holds in the plane, the transverse coefficient e₃₁,f, which is the charge on its faces for a stretch in the plane, is up to 0.08 C/m² in size, with the film's normal along (x, y, z) = (0.25, 0.97, 0.05). With that normal, e₃₁,f is +0.08 C/m² for a stretch along (x, y, z) = (−0.61, 0.12, 0.78), against 0.00 for one across that. Of the +0.08, +0.05 comes from the electrons with the atoms held, and +0.03 from the atoms' shifts. The harvesting figure e₃₁,f²/ε is up to 0.14 GPa, with the normal along (x, y, z) = (0.27, 0.96, 0.05), where the film's relative permittivity is 4.7.", "The strain coefficients d are too unsure to count one by one, since together they would change by more than a quarter with C₁₁, C₂₂, … C₆₆ each 1 GPa stiffer and the vibrations stiffer by their likely error. Most of that change comes from the elastic constants. So stiffened, the largest longitudinal d would be 1.5 pC/N, a plate's largest voltage coefficient g would be 36.2 mV m/N and the largest shear coefficient would be 5.2 pC/N. The hydrostatic coefficient, which is the polarisation that an equal pressure on all sides gives, is less sensitive, and is 3.4 pC/N in size. For a field along the polar axis, in whichever sense gives the larger result, the least of the three principal strain coefficients is 0.1 pC/N. That is no further from zero than its error of 0.8 pC/N, so its sign isn't settled.", "No total e here reaches 0.1 C/m², and two programs' values can differ by 0.02 C/m², so e and the figures that follow from it are rough.", "Those oversensitive figures came out as follows: the largest longitudinal d 6.0 pC/N, a plate's largest g 141.4 mV m/N and the largest shear coefficient 25.0 pC/N."]}, "run_times": {"this_property": ["r²SCAN+rVV10 finite-difference Γ-point phonons with their ground state (46 atoms, 24 k-points): 26 min on 16 vCPUs (Intel Xeon).", "r²SCAN DFPT permittivity and Born charges with their ground state (46 atoms, 24 k-points, further k-points of its own for the field's response): 65 s on 16 vCPUs (Intel Xeon).", "r²SCAN+rVV10 single point with Berry-phase polarisation, 9 runs (46 atoms, 48 k-points): 21 to 57 s each on 16 vCPUs (Intel Xeon), summing to 5.3 min.", "Together these used 8.6 vCPU-hours."]}}